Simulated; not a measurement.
{"formula": "KCuAlF6", "space_group": "Pnma", "property": "surface energy and band edges", "of": {"face": "(1 0 1)", "termination": "F, with Cu at 0.77 Å and K at 1.05 Å beneath it as cut"}, "method": {"name": "r²SCAN on a slab, with HSE06 for the band edges that are marked so", "program": "dft", "known_error": "Magnets with a gap are untested, and on ten faces of other crystals ionisation energies were on average 0.8 eV too low in r²SCAN and 0.4 eV off in HSE06, and up to 1.7 and 1.1 too low."}, "notes": ["The slab was started in the crystal's magnetic order, and no other was tried at the face.", "The band edges are the crystal's own, and leave out the face's states in the gap.", "The moments are sizes, for each element's outermost atoms, however deep those lie. Each is within a sphere whose radius is about 0.4 of its atom's shortest bond, so a change in that bond at the face changes the value by that alone.", "The cut isn't flat, but goes round some atoms.", "The cut breaks 19.3 K–F (2.80 to 3.13 Å) and 7.2 Cu–F (1.87 to 2.15 Å) bonds per nm², for the two new faces together.", "The slab's atoms weren't shaken in DFT, so any distortion that orders the orbitals at the face may have been missed. In our tests with a U on six faces whose ions have a choice of orbitals, shaking lowered two surface energies, by 12 and 23%.", "The slab is bare and stoichiometric. A learned potential (PET-OMat) chose its cut and starting positions, from which r²SCAN relaxed it, with its middle held. A reconstruction may have been missed.", "The remaining notes are on the crystal's structure and ground state.", "r²SCAN can choose the wrong magnetic order, or give one to a crystal that really has none."], "caution": "Some of these results are doubtful; see the notes after them.", "values": {"surface_energy_J_per_m2": 0.51, "ionisation_energy_eV": 6.35, "electron_affinity_eV": 4.97, "ionisation_energy_hse06_eV": 8.3, "electron_affinity_hse06_eV": 3.55, "gap_at_face_eV": 1.01, "empty_surface_states_below_conduction_bottom_eV": 0.38, "tensile_surface_stress_averaged_over_directions_N_per_m": 0.1, "outer_atoms_move_out_from_slab_middle_A": {"F": -0.03}, "moment_within_spheres_of_topmost_atoms_μB": {"Cu": 0.72}, "their_moment_within_spheres_in_the_crystal_μB": {"Cu": 0.77}}, "structure": {"cell": {"a": 6.632, "b": 7.039, "c": 9.739}, "sites": [["K", "4c", 0.0141, 0.25, 0.3814], ["Cu", "4c", 0.1839, 0.25, 0.7382], ["Al", "4a", 0, 0, 0], ["F", "4c", 0.0679, 0.25, 0.0135], ["F", "4c", 0.4252, 0.25, 0.8379], ["F", "8d", 0.1139, 0.5092, 0.8322], ["F", "8d", 0.2387, 0.5574, 0.0751]], "relaxed_in": "r²SCAN", "starting_structure": "a calculated one from the Materials Project", "slab": {"atoms": 108, "thickness_A": 16.4, "surface_cell": {"a": 7.04, "b": 11.78, "gamma": 90.0}}}, "ground_state": {"method": "r²SCAN", "program": "dft", "energy_above_hull_meV_per_atom": 0, "magnetic_order": "antiferromagnetic"}, "notes_on_the_results": {"notes": ["Relaxed in a learned potential, the crystal itself gains a little by distorting, which may have lowered this surface energy by up to 0.02 J/m².", "The remaining notes are on the crystal's structure and ground state.", "Without a U, the gap in r²SCAN of a compound with moments on an open d shell can be several times too narrow."]}, "run_times": {"this_property": ["The learned potential PET-OMat, first guess at the structure, which DFT may not use (36 atoms): 13 s on 4 vCPUs (AMD EPYC).", "The learned potential PET-OMat, screening and relaxations of candidate slabs, 4 runs: from 2.9 min (at most 96 atoms, 1 face) to 9.5 min (at most 200 atoms, 8 faces) on 16 vCPUs (AMD EPYC), summing to 23 min.", "r²SCAN relaxation in a fixed cell, 6 runs (spin-polarised, cell with vacuum): from 65 s (72 atoms, 6 k-points, 6 steps) to 2.5 min (108 atoms, 8 k-points, 7 steps) on 16 vCPUs (AMD EPYC), summing to 12 min.", "r²SCAN single point, 17 runs (spin-polarised): from 17 s (36 atoms, 36 k-points) to 22 min (108 atoms, 72 k-points, cell with vacuum) on 16 vCPUs, summing to 59 min.", "r²SCAN single point with band energies, 4 runs (spin-polarised): from 19 s (36 atoms, 24 k-points, bands at 1 k-point) to 6.2 min (108 atoms, 12 k-points, bands at 14 k-points, cell with vacuum) on 16 vCPUs, summing to 12 min.", "HSE06 single point, 4 runs (spin-polarised): from 70 s (36 atoms, 24 k-points) to 16 min (72 atoms, 6 k-points, cell with vacuum) on 16 vCPUs, summing to 22 min.", "Together these used 34 vCPU-hours.", "These runs were for 4 cuts of its faces together."]}}